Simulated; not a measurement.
{"formula": "SrSb2F12", "space_group": "P-1", "property": "point defect", "of": {"defect": "Sb on Sr's site"}, "method": {"name": "HSE06 supercell at one k-point, with the atoms held where r²SCAN+rVV10 left them after a search in PBEsol, and corrected for its size", "program": "VASP 6.6.1, with our DFT code for the band gap and the permittivities, and pydefect 0.10.1 for the correction"}, "notes": ["Charges from +3 to +1 were calculated, in a supercell of 60 atoms whose images lie 9.6 Å apart. There, at one mean-value k-point, away from Γ, VASP relaxed twelve defect structures with PBEsol, and then, with r²SCAN+rVV10, the best at each charge that the defect held. A relaxation stops, often at its first step in the second functional, once it is predicted to gain under 4 meV more in the first or 8 meV in the second, and that gain is counted. One that runs out of steps may have up to 50 meV left. The size correction (after Kumagai and Oba) uses a static permittivity of 5.1 to 7.5 by axis.", "VASP then ran HSE06 on three of the defect's structures and on the perfect cell, with the atoms held. Those are the states that were stable in r²SCAN or might become so, and the hybrid hasn't tested any other charge. The valence-band top is the perfect cell's highest level, moved by r²SCAN's step from its k-point to the true top, and the gap of 7.2 eV is HSE06's by our DFT code. These values leave out spin–orbit coupling, which hardly changes the ground state's gap.", "Only the nearest neighbours are listed, so longer bonds may be left out.", "The remaining notes are on the crystal's structure and ground state.", "The gap of a halide in r²SCAN+rVV10 is typically 25 to 35% too narrow, by our tests."], "caution": "Some of these results are doubtful; see the notes after them.", "values": {"host_band_gap_eV": 7.24, "stable_charges": null, "transition_levels": [{"charges": "+3/+1", "above_valence_band_eV": 1.91, "below_conduction_band_eV": 5.33}, {"charges": "+1/0", "above_valence_band_eV": null, "below_conduction_band_eV": null}]}, "structure": {"cell": {"a": 4.785, "b": 4.815, "c": 8.762, "alpha": 100.92, "beta": 91.37, "gamma": 97.77}, "sites": [["Sr", "1a", 0, 0, 0], ["Sb", "2i", 0.4113, 0.3062, 0.7246], ["F", "2i", 0.1704, 0.9541, 0.717], ["F", "2i", 0.1295, 0.4531, 0.8615], ["F", "2i", 0.2404, 0.4049, 0.555], ["F", "2i", 0.3559, 0.3358, 0.2115], ["F", "2i", 0.3041, 0.8594, 0.3832], ["F", "2i", 0.4425, 0.7946, 0.0872]], "relaxed_in": "r²SCAN+rVV10", "starting_structure": "a guess, made by putting other elements into another crystal's structure, and relaxing or resizing it with learned potentials"}, "ground_state": {"method": "r²SCAN+rVV10", "program": "our DFT code", "energy_above_hull_meV_per_atom": 0, "magnetic_order": "none"}, "notes_on_the_results": {"notes": ["The study in r²SCAN has these doubts. No charge more negative than +1 was calculated. The defect may rearrange again to take more carriers, so which of those are stable isn't known. The hybrid ran only on its structures, so a level beside a charge of 0 isn't settled here either.", "As the Fermi level rises through the gap, the defect's charge seems to go from +3 to +1, then 0. (+3/+1) lies 1.91 eV above the valence-band top and 5.33 eV below the conduction-band bottom. It takes more than one electron at once (negative U), and there the charge +2 lies 1.19 eV higher. (+1/0) isn't settled: at a charge of 0, its electron might trap itself in so polar a crystal, and no distortion that would trap it was calculated. It isn't known whether the defect can turn negative.", "Counting from the valence-band top, the study from r²SCAN+rVV10's energies, in the same gap, has (+3/+1) at 1.82 eV; (+1/0) not settled. Not all of that study's levels are settled.", "At a charge of +3, it has 6 F at 1.83 to 1.96 Å, where Sr had 12 F at 2.61 to 2.89 Å (of which 6 F are now 3.30 to 3.95 Å away), and lies 1.1 Å off the site, and one F atom has moved 1.4 Å towards the defect's site. At a charge of +1, it has 7 F at 2.14 to 2.97 Å, where Sr had 12 F at 2.61 to 2.89 Å (of which 5 F are now 2.84 to 3.49 Å away), and lies 0.6 Å off the site.", "At a charge of +3 at least one starting structure didn't settle, or rearranged the whole cell, and is left out.", "HSE06 often makes so wide a gap too narrow, by a few tenths of an eV or, in the widest, by over 2 eV, so levels may lie further from one edge or both than is given, and one just inside the true gap may be missed.", "The remaining notes are on the crystal's structure and ground state.", "The crystal's relaxation moved far from the starting structure."], "on_the_method": {"known_error": "This sort of defect wasn't checked systematically, but donors' levels deeper than 0.1 eV were 0.3 eV from measured ones on average, and anion vacancies' 0.5 eV."}}, "run_times": {"this_property": ["Our DFT code, r²SCAN single point (15 atoms, 48 k-points): 12 s on 4 vCPUs (AMD EPYC).", "Our DFT code, r²SCAN single point (15 atoms, 216 k-points): 10 s on 16 vCPUs (AMD EPYC).", "Our DFT code, r²SCAN single point with band energies (15 atoms, 48 k-points, bands at 175 k-points): 14 s on 16 vCPUs (AMD EPYC).", "Our DFT code, r²SCAN single point with band energies (15 atoms, 48 k-points, bands at 15 k-points): 13 s on 4 vCPUs (AMD EPYC).", "Our DFT code, HSE06 single point with band energies (15 atoms, 32 k-points, bands at 3 k-points): 63 s on 16 vCPUs (AMD EPYC).", "Our DFT code, r²SCAN single point with band energies (15 atoms, 96 k-points, bands at 4 k-points): 14 s on 4 vCPUs (AMD EPYC).", "Our DFT code, r²SCAN DFPT Γ-point phonons, permittivity and Born charges with their ground state (15 atoms, 48 k-points, further k-points of its own for the field's response): 33 s on 16 vCPUs (Intel Xeon).", "pydefect, finite-size charge corrections, 18 runs: 2 to 3 s each on 4 vCPUs (AMD EPYC), summing to 39 s.", "Its runs, timed or not, include those on the perfect crystal, and the semilocal search for the defect's structures."]}}